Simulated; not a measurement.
{"series": "Core levels after adsorption of XeF2 on bare oxides", "what_changes": "the oxide", "about": "These values are gathered from the members' own records, and the series may have further members that aren't given here. A pair of members is compared in the methods that have both. The methods disagree on it if two put it in opposite orders, each by more than any stated margin, and it's otherwise too close to tell if one is within that margin. Signs are counted likewise. A percentage is null where the mean size is within the margin. Agreement between methods doesn't show that they're right.", "quantities": [{"quantity": "shift from the substrate's own line, of a surface atom that the species has changed, in eV", "methods_and_checks": ["Plane-wave PAW DFT in VASP 6.6.1, as the difference of total energies with and without a core hole, corrected on a surface for the hole's periodic images. Each functional takes the same structure, which r²SCAN+rVV10 in our DFT code relaxed, mostly from a learned potential's proposal. Each element's binding energies are tied to one measured line, so the functionals' agreement on their size shows little, and it's their changes between members that test them. The runs have a frozen core, and on our test molecules r²SCAN's 2p shifts of Al, Si, P and S were on average 6 to 7% larger than all-electron PySCF's, by up to 0.6 eV, and some metals' were off by as large a share or more. A small shift whose initial- and final-state parts nearly cancel can be off by a larger one. A member with unlike atoms of an element gives the sort that its note names. Unless the quantity names an element, that atom can be of another element from one member to the next, as the one that binds comes first. Outside metals each face has its own zero, its vacuum level, so a change of binding energy between faces includes that of their potentials, and spectra wouldn't show it as it stands. Members can differ in their site and coverage, and their own records have the known errors."], "members": [{"member": "bare MgO(100)", "note": "2p3/2 of surface Mg bonded to 5 O, and to F of the species; its sort is unchecked against measurements", "r²SCAN": 0.54, "HSE06": 0.61, "PBEsol": 0.55}, {"member": "bare α-Al₂O₃(0001)", "note": "2p3/2 of surface Al bonded to 3 O, and to F of the species; its sort is unchecked against measurements", "r²SCAN": -0.16, "HSE06": -0.09, "PBEsol": -0.04}, {"member": "bare anatase TiO₂(101)", "note": "2p3/2 of surface Ti bonded to 5 O, and to F of the species; its sort is unchecked against measurements", "r²SCAN": 0.07, "HSE06": 0.03, "PBEsol": 0.07}, {"member": "bare monoclinic ZrO₂(-111)", "note": "3d5/2 of surface Zr bonded to 6 O, and to F of the species; its sort is unchecked against measurements", "r²SCAN": 0.31, "HSE06": 0.34, "PBEsol": 0.29}, {"member": "bare monoclinic HfO₂(-111)", "note": "4f7/2 of surface Hf bonded to 6 O, and to F of the species; its sort is unchecked against measurements", "r²SCAN": 0.18, "HSE06": 0.2, "PBEsol": 0.17}], "agreement": {"margin": 0.1, "all methods": {"on_each_member's_sign": {"agree": 3, "disagree": 0, "too_close_to_tell": 2}, "on_each_pair's_order": {"agree": 9, "disagree": 0, "too_close_to_tell": 1}}, "HSE06 against r²SCAN": {"on_each_member's_sign": {"agree": 3, "disagree": 0, "too_close_to_tell": 2}, "on_each_pair's_order": {"agree": 10, "disagree": 0}, "mean_difference": 0.03, "mean_absolute_difference_as_percent_of_the_mean_size": 18.3, "mean_absolute_difference_in_changes_between_members_as_percent_of_their_mean_size": 16.5}, "PBEsol against r²SCAN": {"on_each_member's_sign": {"agree": 3, "disagree": 0, "too_close_to_tell": 2}, "on_each_pair's_order": {"agree": 9, "disagree": 0, "too_close_to_tell": 1}, "mean_difference": 0.02, "mean_absolute_difference_as_percent_of_the_mean_size": 12.7, "mean_absolute_difference_in_changes_between_members_as_percent_of_their_mean_size": 18.3}}}, {"quantity": "F 1s binding energy from the clean face's vacuum level, in eV", "methods_and_checks": ["Plane-wave PAW DFT in VASP 6.6.1, as the difference of total energies with and without a core hole, corrected on a surface for the hole's periodic images. Each functional takes the same structure, which r²SCAN+rVV10 in our DFT code relaxed, mostly from a learned potential's proposal. Each element's binding energies are tied to one measured line, so the functionals' agreement on their size shows little, and it's their changes between members that test them. The runs have a frozen core, and on our test molecules r²SCAN's 2p shifts of Al, Si, P and S were on average 6 to 7% larger than all-electron PySCF's, by up to 0.6 eV, and some metals' were off by as large a share or more. A small shift whose initial- and final-state parts nearly cancel can be off by a larger one. A member with unlike atoms of an element gives the sort that its note names. Unless the quantity names an element, that atom can be of another element from one member to the next, as the one that binds comes first. Outside metals each face has its own zero, its vacuum level, so a change of binding energy between faces includes that of their potentials, and spectra wouldn't show it as it stands. Members can differ in their site and coverage, and their own records have the known errors."], "members": [{"member": "bare α-Al₂O₃(0001)", "note": "1s of F in XeF2, bonded to Xe, and to Al of the surface; its own record has a doubt; its sort is unchecked against measurements. Its energy was slow to settle, probably as electrons drifted into a level that the hole pulls down, so every functional's value may include some or all of that transfer. Its values, but for PBEsol's, are from a second start, which stops sooner, with less transfer of electrons, and where a transfer is real the first may be the better.", "HSE06": 690.95, "PBEsol": 690.82}, {"member": "bare anatase TiO₂(101)", "note": "1s of F in XeF2, bonded to Xe, and to Ti of the surface; its own record has a doubt; its sort is unchecked against measurements. Its energy was slow to settle, probably as electrons drifted into a level that the hole pulls down, so every functional's value may include some or all of that transfer.", "HSE06": 691.03, "PBEsol": 691.04}, {"member": "bare monoclinic ZrO₂(-111)", "note": "1s of F in XeF2, bonded to Xe, and to Zr of the surface; its own record has a doubt; its sort is unchecked against measurements. Its energy was slow to settle, probably as electrons drifted into a level that the hole pulls down, so every functional's value may include some or all of that transfer.", "HSE06": 690.46, "PBEsol": 690.42}, {"member": "bare monoclinic HfO₂(-111)", "note": "1s of F in XeF2, bonded to Xe, and to Hf of the surface; its own record has a doubt; its sort is unchecked against measurements. Its energy was slow to settle, probably as electrons drifted into a level that the hole pulls down, so every functional's value may include some or all of that transfer.", "HSE06": 690.95, "PBEsol": 690.91}]}, {"quantity": "shift from free XeF2's F bonded to Xe, in eV", "methods_and_checks": ["Plane-wave PAW DFT in VASP 6.6.1, as the difference of total energies with and without a core hole, corrected on a surface for the hole's periodic images. Each functional takes the same structure, which r²SCAN+rVV10 in our DFT code relaxed, mostly from a learned potential's proposal. Each element's binding energies are tied to one measured line, so the functionals' agreement on their size shows little, and it's their changes between members that test them. The runs have a frozen core, and on our test molecules r²SCAN's 2p shifts of Al, Si, P and S were on average 6 to 7% larger than all-electron PySCF's, by up to 0.6 eV, and some metals' were off by as large a share or more. A small shift whose initial- and final-state parts nearly cancel can be off by a larger one. A member with unlike atoms of an element gives the sort that its note names. Unless the quantity names an element, that atom can be of another element from one member to the next, as the one that binds comes first. Outside metals each face has its own zero, its vacuum level, so a change of binding energy between faces includes that of their potentials, and spectra wouldn't show it as it stands. Members can differ in their site and coverage, and their own records have the known errors."], "members": [{"member": "bare α-Al₂O₃(0001)", "note": "1s of F in XeF2, bonded to Xe, and to Al of the surface; counted from free XeF2's F bonded to Xe; its own record has a doubt; its sort is unchecked against measurements. Its energy was slow to settle, probably as electrons drifted into a level that the hole pulls down, so every functional's value may include some or all of that transfer. Its values, but for PBEsol's, are from a second start, which stops sooner, with less transfer of electrons, and where a transfer is real the first may be the better.", "HSE06": -0.27, "PBEsol": -0.64}, {"member": "bare anatase TiO₂(101)", "note": "1s of F in XeF2, bonded to Xe, and to Ti of the surface; counted from free XeF2's F bonded to Xe; its own record has a doubt; its sort is unchecked against measurements. Its energy was slow to settle, probably as electrons drifted into a level that the hole pulls down, so every functional's value may include some or all of that transfer.", "HSE06": -0.19, "PBEsol": -0.42}, {"member": "bare monoclinic ZrO₂(-111)", "note": "1s of F in XeF2, bonded to Xe, and to Zr of the surface; counted from free XeF2's F bonded to Xe; its own record has a doubt; its sort is unchecked against measurements. Its energy was slow to settle, probably as electrons drifted into a level that the hole pulls down, so every functional's value may include some or all of that transfer.", "HSE06": -0.76, "PBEsol": -1.04}, {"member": "bare monoclinic HfO₂(-111)", "note": "1s of F in XeF2, bonded to Xe, and to Hf of the surface; counted from free XeF2's F bonded to Xe; its own record has a doubt; its sort is unchecked against measurements. Its energy was slow to settle, probably as electrons drifted into a level that the hole pulls down, so every functional's value may include some or all of that transfer.", "HSE06": -0.27, "PBEsol": -0.55}]}]}